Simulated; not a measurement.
{"formula": "AlF3", "space_group": "Cmcm", "property": "point defect", "of": {"defect": "O on F's site", "site": ["F", "4c", 0, 0.0274, 0.25]}, "method": {"name": "DD-RSH-CAM supercell at one k-point, with the atoms held where r²SCAN left them after a search in PBEsol, and corrected for its size", "program": "VASP 6.6.1, with our DFT code for the band gap and the permittivities, and pydefect 0.10.1 for the correction", "known_error": "Four deep acceptors' levels were 0.4 to 1.2 eV deeper than measured."}, "notes": ["Each charge's spin was chosen in PBEsol, at a k-point that splits degenerate levels, so a higher one may be the true one. Only the nearest neighbours are listed, so longer bonds may be left out.", "The remaining notes are on the crystal's structure and ground state.", "A real form can lie above another if it is made at high pressure or temperature. DFT can also misrank two forms, as r²SCAN puts rutile above anatase, and hcp Co above bcc.", "The gap of a halide in r²SCAN is typically 25 to 35% too narrow, by our tests."], "caution": "Some of these results are doubtful; see the notes after them.", "structure": {"cell": {"a": 6.927, "b": 11.936, "c": 7.083}, "sites": [["Al", "4a", 0, 0, 0], ["Al", "8d", 0.25, 0.25, 0], ["F", "4c", 0, 0.0274, 0.25], ["F", "8f", 0, 0.2861, 0.0355], ["F", "8g", 0.2223, 0.7269, 0.25], ["F", "16h", 0.1841, 0.1051, 0.5313]], "relaxed_in": "r²SCAN", "starting_structure": "a measured one from the Crystallography Open Database"}, "values": {"host_band_gap_eV": 15.64, "stable_charges": [1, 0, -1], "transition_levels": [{"charges": "+1/0", "above_valence_band_eV": 5.68, "below_conduction_band_eV": 9.96}, {"charges": "0/-1", "above_valence_band_eV": 9.31, "below_conduction_band_eV": 6.33}]}, "ground_state": {"method": "r²SCAN", "program": "our DFT code", "energy_above_hull_meV_per_atom": 8, "magnetic_order": "none"}, "notes_on_the_results": {"notes": ["Charges from +1 to −1 were calculated, in a supercell of 72 atoms whose images lie 9.9 Å apart. There, at one mean-value k-point, away from Γ, VASP relaxed ten defect structures with PBEsol, and then, with r²SCAN, the best at each charge that the defect held. A relaxation stops, often at its first step in the second functional, once it is predicted to gain under 4 meV more in the first or 8 meV in the second, and that gain is counted. One that runs out of steps may have up to 50 meV left. The size correction (after Kumagai and Oba) uses a static permittivity of 4.1 to 4.3 by axis. Of three sites it is on the one that is lowest at a charge of −1, by 0.07 and 0.08 eV in PBEsol. Its other charges were started only there, and on another site its levels may differ. Of the four sites that F has, only three were calculated.", "VASP then ran DD-RSH-CAM on three of the defect's structures and on the perfect cell, with the atoms held. Those are the states that were stable in r²SCAN or might become so, and the hybrid hasn't tested any other charge. The valence-band top is the perfect cell's highest level, moved by r²SCAN's step from its k-point to the true top, and the gap of 15.6 eV is DD-RSH-CAM's by our DFT code. DD-RSH-CAM's share of exact exchange falls from 100% at short range to 56% at long range, which is the inverse of the crystal's electronic permittivity, and is half way between at 0.3 Å.", "As the Fermi level rises through the gap, the defect's charge goes from +1 to 0, then −1. (+1/0) lies 5.68 eV above the valence-band top and 9.96 eV below the conduction-band bottom. (0/−1) lies 9.31 eV above the valence-band top and 6.33 eV below the conduction-band bottom.", "Counting from the valence-band top, the study from r²SCAN's energies, in HSE06's gap of 10.3 eV, has (+1/0) at 1.77 eV; (0/−1) at 5.11 eV. That puts (+1/0) 8.48 eV and (0/−1) 5.15 eV below HSE06's conduction-band bottom.", "At a charge of −1, it has 2 Al at 1.69 Å, where F had 2 Al at 1.80 Å. At a charge of 0, with one unpaired electron and 94% of the atoms' spin on one O, it has 2 Al at 1.84 Å, where F had 2 Al at 1.80 Å. At a charge of +1, with two unpaired electrons and 94% of the atoms' spin on one O, it has 2 Al at 1.99 Å and 2 F at 2.43 Å, where F had 2 Al at 1.80 Å and 2 F at 2.55 Å.", "At a charge of +1, DD-RSH-CAM leaves a force of 1.2 eV/Å, net of any in the perfect cell, on an atom, so that state might gain up to some tenths of an eV by relaxing.", "In the study in r²SCAN, the last hole at a charge of +1 is bound hardly more deeply, if at all, than one that traps itself in the perfect crystal, which gains 1.66 eV with its self-interaction avoided. So it may belong or pass to the host, and that charge may not be stable. In our tests on seven alkali halides, DD-RSH-CAM's gap was within 0.45 eV of the measured one in five, and 0.8 and 1.3 eV too wide in the two fluorides. So this gap may be too wide, and levels may lie nearer one edge or both than is given.", "The remaining notes are on the crystal's structure and ground state.", "The crystal lies 8 meV per atom above another structure of this formula, a measured one (COD 1000467) in space group R-3c."]}, "run_times": {"this_property": ["Our DFT code, r²SCAN DFPT permittivity and Born charges with their ground state (24 atoms, 36 k-points, further k-points of its own for the field's response): 9 s on 16 vCPUs (AMD EPYC).", "Our DFT code, RPA@r²SCAN dielectric matrix at one q-point with its ground state (24 atoms, 4 k-points, 1,221 empty bands, 150 eV screening cutoff): 48 s on 16 vCPUs (AMD EPYC).", "Our DFT code, DD-RSH-CAM single point (24 atoms, 3×3×3 k-mesh): 32 s on 16 vCPUs (AMD EPYC).", "Our DFT code, DD-RSH-CAM's screened stand-in single point with band energies (24 atoms, 3×3×3 k-mesh, bands at 1 k-point): 69 s on 16 vCPUs (AMD EPYC).", "Our DFT code, r²SCAN single point (24 atoms, 36 k-points): 9 s on 4 vCPUs (AMD EPYC).", "Our DFT code, HSE06 single point with band energies (24 atoms, 3×3×3 k-mesh, bands at 1 k-point): 30 s on 16 vCPUs (AMD EPYC).", "Our DFT code, r²SCAN single point with band energies (24 atoms, 84 k-points, bands at 4 k-points): 16 s on 4 vCPUs (AMD EPYC).", "Our DFT code, r²SCAN DFPT Γ-point phonons, permittivity and Born charges with their ground state (24 atoms, 36 k-points, further k-points of its own for the field's response): 34 s on 16 vCPUs (AMD EPYC).", "pydefect, finite-size charge corrections, 11 runs: 2 to 4 s each on 4 vCPUs (AMD EPYC), summing to 28 s.", "Its runs, timed or not, include those on the perfect crystal, and the semilocal search for the defect's structures."]}}